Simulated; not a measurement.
{"film": "amorphous In–Ga–Zn oxide (In:Ga:Zn = 10:1:1)", "defect": "an oxygen vacancy", "method": "Plane-wave PAW DFT in VASP 6.6.1, with the potentials In_d, Ga_d_GW, Zn, O and H, at 450 eV, in a periodic amorphous cell of about 72 metal atoms, made self-consistent at the one k-point (¼, ¼, ¼). Each run begins with a rough one in PBEsol, which in a charged cell gives a BRMIX warning, as it starts from neutral atoms. Every run is a single point at a structure that r²SCAN relaxed in our DFT code, in a cell that a learned potential had quenched. A defect's structure is a minimum from a search about one site. It needn't be the lowest there, nor its charge the stable one. The cell has one defect for about 100 O, and a uniform background cancels any charge. Its O are matched to the perfect film's by the least movement, which also names any vacant site, and a distance from the defect is from the nearest of that site and its H. The O K edge is the absorption of X-rays by one O's 1s electron, in the dipole approximation, as the mean of three polarisations. The cell is made self-consistent, without spin, with a whole 1s electron or half of one taken from that O and from the cell, in the meta-GGA r²SCAN or LAK. With that density held, the empty levels are found at four special k-points. A line's energy is its level, plus the cost in total energy of the whole hole in the same functional, plus one constant for each method, which puts crystalline ZnO's highest peak at 537.6 eV, the median of seven published spectra, which span 1.1 eV. Lines are Gaussians, 1 eV wide at half height, and there are no vibrations or excitations of a second electron. Everything is for 528 to 548 eV. The edge is where the cross-section first reaches 0.25 Mb, the mean energy is weighted by it, and a peak is a maximum that stands out by 3% of the highest. An initial-state shift is the depth of r²SCAN's 1s level with no hole, less the mean in the perfect cell. For that, the levels of the half of the atoms that lie furthest from the defect are aligned with the perfect cell's. The O is the hydroxyl's, or at a vacancy the one within 4 Å whose level the vacancy changes most, up or down. It's compared with the O at the same site of the perfect film. A film's spectrum would be the mean over all its O. In, Ga and Zn count as bonded to O within 2.65, 2.35 and 2.5 Å, and to H within 2.45, 2.2 and 2.25, and H to O within 1.3.", "film's_making": "The film is modelled by 7 cubic, periodic and stoichiometric cells of 177 atoms, with no surface and no hydrogen of their own. A learned potential cooled each from a melt, at 30 K/ps from 1,900 to 700 K, at no pressure. Most compositions were cooled more slowly, but those like this one then tend to crystallise. 1 more of this film's cells was dropped for beginning to crystallise. r²SCAN relaxed the cells to zero pressure, though a cube keeps a shear stress of about 1 GPa, and aged them: it put a vacancy (neutral, and +2) or a proton at each O, or a hydride beside each metal atom, relaxed, undid that and relaxed again, and kept any form that was over 0.04 eV lower with no O–O or metal–metal bond. A wider search can still find lower ones. A sputtered or ALD film isn't made so, and its structure may differ.", "known_errors": "At three sites in r²SCAN with a whole hole, a 3×3×3 mesh in place of the four k-points changed the cross-section by 1% on average, and moved the edge and peaks by at most 0.1 eV, though a faint peak can come or go. No larger cell was tried, and no second code has repeated a spectrum.", "lab_check": "Six measured peaks of crystalline β-Ga₂O₃, In₂O₃ and Mg(OH)₂ were compared with our nearest ones. On the scale that we had fixed beforehand, from the highest peaks of ZnO and MgO, r²SCAN's with a whole hole were 1.0 eV off on average, or 30% of the peaks' spacing, which misses our bar of 15%. That matched different peaks of MgO, so after seeing the spectra we set the scale here on ZnO alone. On it the miss is 0.5 eV (15%) with a whole hole in either functional, which is no fresh test. Half a hole does as well on the oxides, but gives no separate first peak in the hydroxide. The heights weren't checked, and we found no measured spectrum of a film like these or of a defect.", "series": "O K edges: oxygen vacancies in amorphous In–Ga–Zn oxide (In:Ga:Zn = 10:1:1)", "cell": {"name": "cell 2, site 94", "atoms_with_no_defect": "In60 Ga6 Zn6 O105", "side_Å": 13.31, "film's_density_g/cm³": 6.57}, "charge": "0", "metals_about_the_vacant_site_in_the_perfect_film": "In3", "atoms_within_4_Å_of_the_defect_or_described_below,_by_their_numbers_in_this_cell,_xyz_in_Å": "the vacant site: 0.00 0.00 0.00; In 30: 0.48 1.61 -0.79; In 13: 0.13 -1.52 -1.34; In 16: 0.43 -1.08 1.99; O 137: 0.11 -2.73 0.53; O 158: 2.39 -0.68 1.46; O 172: 0.20 2.87 0.94; O 175: -0.61 -0.39 -3.05; O 167: 2.27 -1.69 -1.51; O 72: 2.70 1.60 -0.77; O 160: -2.13 -2.09 -1.28; O 145: -1.63 -1.65 2.40; O 86: -1.51 2.67 -1.64; O 108: 0.34 0.44 3.47; In 54: 3.49 -0.34 -0.33; O 149: -3.38 0.75 -1.29; In 31: 0.72 2.36 2.87; In 2: -2.01 -3.17 0.64; In 40: -2.16 1.03 -3.06", "about_this_form": ["In r²SCAN this form's highest filled level lies over the conduction edge or within 0.3 eV of it, so in a larger cell the band may take its electrons."], "O": "atom 158", "is": "the most changed O within 4 Å", "neighbours_(and_how_many_O_each_metal_has)": "In at 2.07 Å (5 O), In at 2.10 Å (6 O), In at 2.13 Å (6 O)", "from_the_defect_Å": 2.88, "in_the_perfect_film": "In at 2.07 Å (5 O), In at 2.10 Å (6 O), In at 2.10 Å (6 O)", "moved_from_there_Å": 0.15, "initial-state_shift_in_r²SCAN_eV": -0.49, "of_which_the_change_from_the_perfect_film_eV": 0.36, "absorption_in_the_perfect_film": {"cross-section_in_Mb_at_every_0.5_eV_from_528_eV": {"r²SCAN, whole hole": "0.00 0.00 0.00 0.01 0.03 0.07 0.15 0.28 0.46 0.68 0.88 0.97 0.83 0.58 0.50 0.56 0.57 0.57 0.66 0.75 0.78 0.88 0.93 0.87 0.72 0.55 0.44 0.37 0.34 0.34 0.33 0.30 0.27 0.22 0.19 0.20 0.22 0.23 0.23 0.23 0.25", "r²SCAN, half a hole": "0.00 0.00 0.02 0.04 0.07 0.12 0.19 0.29 0.44 0.60 0.84 1.09 0.98 0.69 0.61 0.59 0.55 0.59 0.72 0.80 0.93 1.10 1.20 1.14 0.96 0.76 0.59 0.48 0.47 0.47 0.43 0.38 0.31 0.26 0.25 0.25 0.26 0.25 0.25 0.26 0.28", "LAK, whole hole": "0.00 0.00 0.00 0.01 0.03 0.07 0.15 0.28 0.45 0.65 0.85 0.94 0.82 0.62 0.55 0.57 0.56 0.56 0.65 0.73 0.76 0.85 0.89 0.82 0.69 0.54 0.44 0.38 0.34 0.33 0.31 0.29 0.26 0.21 0.19 0.20 0.22 0.23 0.23 0.23 0.24"}, "peaks_in_eV_(and_Mb)": {"r²SCAN, whole hole": "533.4 (0.97), 539.0 (0.93)", "r²SCAN, half a hole": "533.6 (1.10), 539.0 (1.20)", "LAK, whole hole": "533.5 (0.94), 538.9 (0.89)"}, "edge_eV": {"r²SCAN, whole hole": 531.4, "r²SCAN, half a hole": 531.31, "LAK, whole hole": 531.4}, "mean_energy_eV": {"r²SCAN, whole hole": 537.96, "r²SCAN, half a hole": 538.17, "LAK, whole hole": 537.94}}, "absorption_with_the_defect": {"cross-section_in_Mb_at_every_0.5_eV_from_528_eV": {"r²SCAN, whole hole": "0.00 0.00 0.00 0.01 0.06 0.15 0.30 0.40 0.49 0.61 0.71 0.75 0.73 0.74 0.68 0.56 0.51 0.52 0.55 0.63 0.68 0.78 0.90 0.92 0.82 0.66 0.51 0.38 0.30 0.30 0.30 0.30 0.29 0.25 0.22 0.23 0.26 0.26 0.26 0.25 0.27", "r²SCAN, half a hole": "0.00 0.00 0.02 0.06 0.12 0.25 0.38 0.43 0.48 0.56 0.70 0.87 0.93 0.88 0.73 0.58 0.53 0.55 0.62 0.69 0.80 0.96 1.11 1.16 1.06 0.88 0.65 0.46 0.40 0.40 0.39 0.38 0.33 0.28 0.27 0.29 0.29 0.28 0.27 0.28 0.31", "LAK, whole hole": "0.00 0.00 0.00 0.02 0.06 0.16 0.29 0.39 0.47 0.58 0.69 0.73 0.74 0.76 0.69 0.55 0.50 0.51 0.55 0.63 0.68 0.76 0.86 0.88 0.78 0.63 0.49 0.37 0.31 0.29 0.29 0.29 0.28 0.24 0.21 0.23 0.26 0.26 0.26 0.25 0.27"}, "peaks_in_eV_(and_Mb)": {"r²SCAN, whole hole": "533.5 (0.75), 539.3 (0.93)", "r²SCAN, half a hole": "534.0 (0.93), 539.4 (1.17)", "LAK, whole hole": "534.5 (0.76), 539.3 (0.88)"}, "edge_eV": {"r²SCAN, whole hole": 530.85, "r²SCAN, half a hole": 530.51, "LAK, whole hole": 530.84}, "mean_energy_eV": {"r²SCAN, whole hole": 538.02, "r²SCAN, half a hole": 538.12, "LAK, whole hole": 538.0}}, "change_from_the_perfect_film_eV": {"edge": {"r²SCAN, whole hole": -0.55, "r²SCAN, half a hole": -0.8, "LAK, whole hole": -0.57}, "mean energy": {"r²SCAN, whole hole": 0.06, "r²SCAN, half a hole": -0.05, "LAK, whole hole": 0.07}}, "run_times": ["r²SCAN ground state, with core levels and field gradients, in VASP, 2 runs (176 to 177 atoms): 630 to 853 s each on 16 vCPUs (AMD EPYC, Intel Xeon).", "r²SCAN single point with a core hole, and its absorption at that density, in VASP, 2 runs (176 to 177 atoms): 2,022 to 3,096 s each on 16 vCPUs (AMD EPYC, Intel Xeon).", "r²SCAN single point with half a core hole, and its absorption at that density, in VASP, 2 runs (176 to 177 atoms): 2,579 to 2,986 s each on 16 vCPUs (AMD EPYC).", "LAK single point with a core hole, and its absorption at that density, in VASP, 2 runs (176 to 177 atoms): 2,468 to 3,220 s each on 16 vCPUs (AMD EPYC, Intel Xeon).", "LAK ground state, with core levels and field gradients, in VASP, 2 runs (176 to 177 atoms): 697 to 1,177 s each on 16 vCPUs (AMD EPYC, Intel Xeon)."]}